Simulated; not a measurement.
{"formula": "NaHF2", "space_group": "Pnnm", "property": "orbital make-up of the electronic states", "method": {"name": "r²SCAN, with Löwdin's projections of the states", "program": "our DFT code", "known_error": "In our tests on 61 crystals, our DFT code and VASP agreed within 0.05 eV on a centre and 1 point on a share nine times in ten, but another choice of orbitals often changes a share by 10 to 60% of itself, and typically moves a centre by 0.1 eV, or by 0.3 for an early metal's d and 0.7 for a metal's p."}, "notes": ["Our DFT code projects the states on free atoms' orbitals, made orthogonal by Löwdin's method, and our own script averages over energy, so counts and shares are approximate.", "A shell's centre is the mean energy of the middle 80% of its filled states, over all its element's atoms, and its marks are the means around their 10% and 90% points. Its count includes its share of the bonds, so a formally empty shell has one too.", "What a shell has below the lowest energy that is counted, as in the 2s bands of N, O and F, is left out, so its count can be short.", "Energies are from the valence-band top, and states are counted down to −12 eV. A shell may have gaps between its marks, so its centre is a mean and needn't be a level. Weight in a distant band can pull a mark far out, and the centre too.", "The shares of the highest filled and the lowest empty state are means over any states that are degenerate with them. Those within 0.3 eV can differ, since a flatter band nearby can outweigh that state.", "The remaining notes are on the crystal's structure and ground state.", "The gap of a halide in r²SCAN is typically 25 to 35% too narrow, by our tests."], "caution": "Some of these results are doubtful; see the notes after them.", "values": {"filled_shells": {"H 1s": {"electrons_per_atom": 0.3, "centre_eV": -4.51, "lower_mark_eV": -4.7, "upper_mark_eV": -4.4}, "F 2p": {"electrons_per_atom": 5.7, "centre_eV": -0.78, "lower_mark_eV": -3.7, "upper_mark_eV": -0.1}}, "shares_within_0.3_eV_of_the_valence_band_top_percent": {"F 2p": 99, "the rest": 1}, "shares_within_0.3_eV_of_the_conduction_band_bottom_percent": {"H 1s": 7, "F 2p": 2, "the rest": 92}, "shares_of_the_highest_filled_state_percent": {"F 2p": 100}, "shares_of_the_lowest_empty_state_percent": {"H 1s": 6, "the rest": 93}}, "structure": {"cell": {"a": 4.689, "b": 5.495, "c": 3.378}, "sites": [["Na", "2a", 0, 0, 0], ["H", "2c", 0, 0.5, 0], ["F", "4g", 0.1989, 0.3819, 0]], "relaxed_in": "r²SCAN", "starting_structure": "a calculated one from the Materials Cloud three-dimensional crystals database, as copied in the data set Massive Atomic Diversity"}, "ground_state": {"method": "r²SCAN", "program": "our DFT code", "energy_above_hull_meV_per_atom": 0, "magnetic_order": "none"}, "notes_on_the_results": {"notes": ["The rest of the states lies in shells that aren't named, such as most elements' outer s, or in no orbital, as between the atoms. At the conduction-band bottom it is so large that the named shells are a poor description. Most metals' empty p shells aren't projected on, so their neighbours' counts and shares take in part of that weight."]}, "run_times": {"this_property": ["Our DFT code, r²SCAN single point with density of states (8 atoms, 240 k-points, 1,920-point k-mesh for the density of states): 6 s on 16 vCPUs (AMD EPYC)."]}}